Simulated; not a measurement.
{"formula": "GdP5", "space_group": "P2_1/m", "property": "surface energy and band edges", "of": {"face": "(1 0 0)", "termination": "half a plane of Gd, with 3 P at 1.37 Å, 2 P at 1.84 Å, 2 P at 2.97 Å, 3 P at 3.44 Å, 2 Gd at 4.84 Å and 3 P at 6.25 Å beneath it as cut"}, "method": {"name": "r²SCAN on a slab, with HSE06 for the band edges that are marked so", "program": "dft", "known_error": "Magnets with a gap are untested, and on ten faces of other crystals ionisation energies were on average 0.8 eV too low in r²SCAN and 0.4 eV off in HSE06, and up to 1.7 and 1.1 too low."}, "notes": ["The slab was started in the crystal's magnetic order, and no other was tried at the face.", "The moments are sizes, for each element's outermost atoms, however deep those lie. Each is within a sphere whose radius is about 0.4 of its atom's shortest bond, so a change in that bond at the face changes the value by that alone.", "The cut leaves half of one plane on each side, and a face that ends in a whole plane can have very different values.", "The cut breaks 15.7 Gd–P (2.97 to 3.03 Å) bonds per nm², for the two new faces together.", "The slab's atoms weren't shaken in DFT, so any distortion that orders the orbitals at the face may have been missed. In our tests with a U on six faces whose ions have a choice of orbitals, shaking lowered two surface energies, by 12 and 23%.", "The slab is bare and stoichiometric. A learned potential (PET-OMat, with Tb for Gd) chose its cut and starting positions, from which r²SCAN relaxed it, with its middle held. A reconstruction may have been missed.", "The remaining notes are on the crystal's structure and ground state.", "r²SCAN can choose the wrong magnetic order, or give one to a crystal that really has none."], "caution": "Some of these results are doubtful; see the notes after them.", "values": {"surface_energy_J_per_m2": 0.71, "ionisation_energy_eV": 4.29, "electron_affinity_eV": 4.03, "ionisation_energy_hse06_eV": 4.55, "electron_affinity_hse06_eV": 3.92, "gap_at_face_eV": 0.27, "tensile_surface_stress_averaged_over_directions_N_per_m": -1.7, "outer_atoms_move_out_from_slab_middle_A": {"Gd": -1.38}, "moment_within_spheres_of_topmost_atoms_μB": {"Gd": 6.98}, "their_moment_within_spheres_in_the_crystal_μB": {"Gd": 7.04}}, "structure": {"cell": {"a": 4.987, "b": 9.468, "c": 5.395, "beta": 102.36}, "sites": [["Gd", "2e", 0.0059, 0.25, 0.3493], ["P", "2e", 0.2844, 0.25, 0.898], ["P", "4f", 0.2897, 0.5298, 0.4025], ["P", "4f", 0.3844, 0.5914, 0.0454]], "relaxed_in": "r²SCAN", "starting_structure": "a measured one from the Crystallography Open Database", "slab": {"atoms": 72, "thickness_A": 29.2, "surface_cell": {"a": 5.39, "b": 9.47, "gamma": 90.0}}}, "ground_state": {"method": "r²SCAN", "program": "dft", "energy_above_hull_meV_per_atom": 0, "magnetic_order": "antiferromagnetic"}, "notes_on_the_results": {"notes": ["Relaxing moves Gd atoms by up to 1.5 Å, so the values are of a face that has rearranged, and may no longer end as it was cut.", "The remaining notes are on the crystal's structure and ground state.", "In r²SCAN, a gap as narrow as this crystal's is often half the real one, or less."]}, "run_times": {"this_property": ["The learned potential PET-OMat, first guess at the structure, which DFT may not use (24 atoms): 9 s on 4 vCPUs (AMD EPYC).", "The learned potential PET-OMat, screening and relaxations of candidate slabs, 3 runs (at most 96 atoms): from 1.7 min (1 face) to 5.9 min (14 faces) on 16 vCPUs (Intel Xeon), summing to 9.3 min.", "r²SCAN relaxation in a fixed cell, 11 runs (spin-polarised, cell with vacuum): from 37 s (72 atoms, 15 k-points, 2 steps) to 6.4 min (120 atoms, 12 k-points, 6 steps) on 16 vCPUs, summing to 33 min.", "r²SCAN single point, 20 runs (spin-polarised): from 7 s (24 atoms, 81 k-points) to 8.6 min (120 atoms, 30 k-points, cell with vacuum) on 16 vCPUs, summing to 29 min.", "r²SCAN single point with band energies, 5 runs (spin-polarised): from 11 s (24 atoms, 45 k-points, bands at 1 k-point) to 6.3 min (72 atoms, 18 k-points, bands at 22 k-points, cell with vacuum) on 16 vCPUs, summing to 18 min.", "r²SCAN single point with band energies (24 atoms, 16 k-points, bands at 1 k-point, spin-polarised): 17 s on 4 vCPUs (Intel Xeon).", "HSE06 single point with band energies, 2 runs (24 atoms, 16 k-points, bands at 2 k-points, spin-polarised): 22 to 70 s each on 16 vCPUs.", "PBEsol+U single point, 2 runs (24 atoms, 6 k-points, spin-polarised): 10 s each on 4 vCPUs (AMD EPYC).", "PBEsol+U search for the lowest filling of the orbitals (24 atoms, 6 k-points, spin-polarised, light settings): 33 s on 4 vCPUs (AMD EPYC).", "HSE06 single point with band energies (24 atoms, 16 k-points, bands at 5 k-points, spin-polarised): 49 s on 16 vCPUs (AMD EPYC).", "HSE06 single point, 4 runs (spin-polarised, cell with vacuum): from 1.7 min (48 atoms, 6 k-points) to 22 min (72 atoms, 4 k-points) on 16 vCPUs, summing to 28 min.", "HSE06 single point (72 atoms, 6 k-points, spin-polarised, cell with vacuum): 7.0 min on 32 vCPUs (Intel Xeon).", "Together these used 36 vCPU-hours.", "These runs were for 5 cuts of its faces together."]}}